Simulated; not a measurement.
{"formula": "Au3Ga", "space_group": "Cmcm", "property": "Bader charges", "method": {"name": "r²SCAN, with Bader's analysis of the density", "program": "our DFT code", "known_error": "In our tests on over 100 crystals, our DFT code's and VASP's mean charges of an element differed by 0.01 e in the median, and by about 0.3 e at most, in perchlorates, where our DFT code's match a calculation with all the electrons."}, "notes": ["Sites are numbered by element in the order of the structure's list, and are given only where an element's atoms differ by 0.05 e or more.", "A Bader charge is not an oxidation state: in a salt it's usually smaller, and in an alloy it also counts how the atoms share the space.", "Our own script averages the atoms' charges, and gives any maximum of the density on a bond between two like atoms of a non-metal or metalloid to those atoms.", "Electrons between the atoms, as in an electride, count as an atom's unless the density has a maximum there.", "The values leave out spin–orbit coupling."], "values": {"mean_charges_e": {"Au": -0.25, "Ga": 0.76}, "charges_of_unlike_sites_e": {"Au1": -0.15, "Au2": -0.31}, "mean_basin_volumes_Å3": {"Au": 19.2, "Ga": 12.1}}, "structure": {"cell": {"a": 3.287, "b": 11.663, "c": 7.282}, "sites": [["Au", "4c", 0, 0.0572, 0.25], ["Au", "8f", 0, 0.3791, 0.0553], ["Ga", "4c", 0, 0.7466, 0.25]], "relaxed_in": "r²SCAN", "starting_structure": "a calculated one from the Alexandria database"}, "ground_state": {"method": "r²SCAN", "program": "our DFT code", "energy_above_hull_meV_per_atom": 23, "magnetic_order": "none"}, "run_times": {"this_property": ["Our DFT code, r²SCAN single point with Bader charges (8 atoms, 600 k-points): 29 s on 4 vCPUs (AMD EPYC)."]}}